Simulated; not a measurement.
{"formula": "Pd8ZnBi2", "space_group": "C2/m", "property": "electric field gradients and quadrupole couplings", "method": {"name": "r²SCAN", "program": "our DFT code", "known_error": "In our tests on 74 crystals, 83 quadrupole couplings of various elements lay typically 10% from the measured ones, and within 25% four times in five, though small ones can be far off."}, "notes": ["The gradients are for atoms at rest. Vzz is the tensor's principal value of largest size. A coupling is the size of eQVzz/h, for the isotope's tabulated quadrupole moment Q (Stone, IAEA, INDC(NDS)-0833, 2021, and for Bi arXiv:2503.19488). A site's number counts its element's sites in the structure's order. The gradients are calculated with harder PAW data than usual, which can change the gradients at elements other than Bi by about a tenth.", "Spin–orbit coupling is left out, which can move the gradients at and beside Bi. In our tests it moved some heavy elements' by next to nothing, and Bi's in Bi₂Se₃ by over half."], "caution": "Some of these results are doubtful; see the notes after them.", "values": {"sites": {"Pd1": {"Vzz_1e21_V_per_m2": -2.81, "asymmetry": 0.79, "isotope": "105Pd", "quadrupole_coupling_size_MHz": 44.8, "highest_NQR_line_MHz": 12.3}, "Pd2": {"Vzz_1e21_V_per_m2": 2.11, "asymmetry": 0.67, "isotope": "105Pd", "quadrupole_coupling_size_MHz": 33.6, "highest_NQR_line_MHz": 9.4}, "Pd3": {"Vzz_1e21_V_per_m2": 2.98, "asymmetry": 0.79, "isotope": "105Pd", "quadrupole_coupling_size_MHz": 47.5, "highest_NQR_line_MHz": 13.0}, "Pd4": {"Vzz_1e21_V_per_m2": 3.26, "asymmetry": 0.25, "isotope": "105Pd", "quadrupole_coupling_size_MHz": 52.0, "highest_NQR_line_MHz": 15.4}, "Zn": {"Vzz_1e21_V_per_m2": -2.12, "asymmetry": 0.15, "isotope": "67Zn", "quadrupole_coupling_size_MHz": 6.27, "highest_NQR_line_MHz": 1.87}, "Bi": {"Vzz_1e21_V_per_m2": -16.6, "asymmetry": 0.13, "Vzz_axis": "at 13° to its shortest bond (to Pd)", "isotope": "209Bi", "quadrupole_coupling_size_MHz": 169, "highest_NQR_line_MHz": 28.1}}}, "structure": {"cell": {"a": 14.852, "b": 4.182, "c": 6.257, "beta": 107.62}, "sites": [["Pd", "4i", 0.0818, 0, 0.4401], ["Pd", "4i", 0.166, 0, 0.9225], ["Pd", "4i", 0.3533, 0, 0.8004], ["Pd", "4i", 0.4681, 0, 0.2465], ["Zn", "2a", 0, 0, 0], ["Bi", "4i", 0.2988, 0, 0.335]], "relaxed_in": "r²SCAN", "starting_structure": "a calculated one from the Alexandria database"}, "ground_state": {"method": "r²SCAN", "program": "our DFT code", "energy_above_hull_meV_per_atom": 51, "magnetic_order": "none"}, "notes_on_the_results": {"notes": ["By Löwdin's projections, Bi's p orbital along the axis of Vzz holds 1.08 electrons, and the two across it 1.01 each on average. These counts move charge from anions to cations, so they compare only between sites with like neighbours, and to about 0.03 electron. In our tests an imbalance of under 0.2 electron followed the gradient poorly.", "The gradient at Pd1, Pd2, Pd3 and Pd4 is what is left of large parts that cancel. In our repeats of gradients over 0.3 × 10²¹ V/m² that passed our other checks, our DFT code's and VASP's sizes differed by over a quarter at 3 of 36 sites of Pd and 12 of 55 of Pt.", "At Pd1, Pd2, Pd3, Pd4 and Zn, a coarser mesh of k-points may change the gradient by up to a quarter, or by 0.04 × 10²¹ V/m² where it is small."]}, "run_times": {"this_property": ["Our DFT code, r²SCAN single point with electric field gradients, 2 runs (11 atoms, 800 eV cutoff): 61 s (512 k-points) and 73 s (1,080 k-points) on 16 vCPUs (AMD EPYC).", "Our DFT code, r²SCAN single point (11 atoms, 512 k-points): 25 s on 16 vCPUs (AMD EPYC).", "Together these used 42 vCPU-minutes."]}}